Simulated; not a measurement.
{"formula": "MgFe2Mo2O8Cl2", "space_group": "C2/m", "property": "electric field gradients and quadrupole couplings", "method": {"name": "r²SCAN+U (U = 2.5 eV on Fe and 2.7 eV on Mo)", "program": "dft", "known_error": "In our tests on 74 crystals, none a known magnet or with a U, 83 quadrupole couplings lay typically 10% from the measured ones, but small ones can be far off, and in four salts with nearly degenerate d orbitals Fe's Mössbauer splittings were mostly 1.6 to 3 times too large."}, "notes": ["The gradients are for atoms at rest. Vzz is the tensor's principal value of largest size. A coupling is the size of eQVzz/h, for the isotope's tabulated quadrupole moment Q (Stone, IAEA, INDC(NDS)-0833, 2021). A site's number counts its element's sites in the structure's order.", "The gradients are those of the magnetic state, whose order, uneven filling of the orbitals or slight distortion can give a site a gradient or an asymmetry that the structure's symmetry forbids. Where it makes a site's atoms differ, the largest is given. An NQR line leaves out the hyperfine field of that order, which would split it.", "The remaining notes are on the crystal's structure and ground state.", "In our tests on oxides, the gap in r²SCAN with a U missed measured ones by 0.5 eV on average, and was about as often too wide as too narrow.", "r²SCAN+U can choose the wrong magnetic order, or give one to a crystal that really has none."], "caution": "The crystal's structure or ground state is in some doubt; see the notes after the results.", "values": {"sites": {"Mg": {"Vzz_1e21_V_per_m2": 1.54, "asymmetry": 0.57, "isotope": "25Mg", "quadrupole_coupling_size_MHz": 7.43, "highest_NQR_line_MHz": 2.11}, "Fe": {"Vzz_1e21_V_per_m2": 17.0, "asymmetry": 0.53}, "Mo": {"Vzz_1e21_V_per_m2": -2.48, "asymmetry": 0.26, "isotope": "95Mo", "quadrupole_coupling_size_MHz": 1.32, "highest_NQR_line_MHz": 0.39}, "O1": {"Vzz_1e21_V_per_m2": 3.56, "asymmetry": 0.38, "isotope": "17O", "quadrupole_coupling_size_MHz": 2.2, "highest_NQR_line_MHz": 0.644}, "O2": {"Vzz_1e21_V_per_m2": 3.31, "asymmetry": 0.45, "isotope": "17O", "quadrupole_coupling_size_MHz": 2.05, "highest_NQR_line_MHz": 0.593}, "Cl": {"Vzz_1e21_V_per_m2": 8.59, "asymmetry": 0.66, "Vzz_axis": "towards a neighbouring Fe", "isotope": "35Cl", "quadrupole_coupling_size_MHz": 17.0, "highest_NQR_line_MHz": 9.08}}}, "structure": {"cell": {"a": 9.912, "b": 9.901, "c": 5.118, "beta": 91.63}, "sites": [["Mg", "2a", 0, 0, 0], ["Fe", "4i", 0.2515, 0, 0.3153], ["Mo", "4h", 0, 0.2417, 0.5], ["O", "8j", 0.0809, 0.1356, 0.267], ["O", "8j", 0.1199, 0.343, 0.6609], ["Cl", "4i", 0.2302, 0, 0.8097]], "relaxed_in": "r²SCAN+U (U = 2.5 eV on Fe and 2.7 eV on Mo)", "starting_structure": "a calculated one from the Materials Project"}, "ground_state": {"method": "r²SCAN+U", "program": "dft", "energy_above_hull_meV_per_atom": 17, "magnetic_order": "antiferromagnetic"}, "notes_on_the_results": {"notes": ["By Löwdin's projections, Cl's p orbital along the axis of Vzz holds 1.82 electrons, and the two across it 1.94 each on average. These counts move charge from anions to cations, so they compare only between sites with like neighbours, and to about 0.03 electron. In our tests an imbalance of under 0.2 electron followed the gradient poorly.", "The remaining notes are on the crystal's structure and ground state.", "The electrons with a U may settle in several states, and this is the lowest that a search found in this cell."]}, "run_times": {"this_property": ["r²SCAN+U single point with electric field gradients (30 atoms, 80 k-points, spin-polarised): 72 s on 16 vCPUs (Intel Xeon).", "r²SCAN+U single point (30 atoms, 80 k-points, spin-polarised): 85 s on 16 vCPUs (Intel Xeon).", "Together these used 42 vCPU-minutes."]}}